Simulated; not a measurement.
{"subject": "A step of wet etching: the Si–N bond of Si(NH₂)₂(OH)–NH₂, attacked in water by H₂F₃⁻, with 3 further water molecules", "context": "The cluster is a free molecule that stands for one site of silicon nitride, with no lattice to hold it. The etchant is met in concentrated HF. Clusters and etchants are crossed systematically, so this needn't be a workable etch, and one step's rate isn't a film's etch rate.", "cluster_smiles": "N[Si:1](N)(O)[NH2:2]", "etchant_smiles": "[F-:3].F.F", "numbered_atoms": "1 is the centre, 2 leaves it, and 3 or an atom like it attacks. Protons on N, O, S and halogens are free to move, so the names are of the starting forms.", "total_charge": -1, "method": {"search": "A learned potential (OrbMol-v2), with a correction for the solvent that we fitted to DFT, searched at random for the complexes, intermediates and saddles, with protons passing directly or by way of the other molecules. It kept only paths on which the named etchant breaks the named bond, though a water may bind the centre too, and which leave the cluster's other bonds whole. So an attack by another of the molecules, on another bond or on a capping group may be faster. Most of that search ran on a quicker network that we taught to copy the potential, which then refined the lowest. All structures are closed shells, so no path by way of radicals, or of the solid's own electrons and holes, was searched.", "structures_and_vibrations": "B3LYP-D4 in PySCF, in a C-PCM continuum of water with SMD's radii (but at least 2 Å for metals), then converged the lowest candidates, followed each saddle downhill to both its ends by relaxations in short steps, and gave the vibrations, by differences of its forces. Its basis is def2-SVP on H to F, and def2-TZVP on heavier atoms without the main groups' f functions, with diffuse functions on N, chalcogens and halogens. Every structure, vibration and energy here is from DFT or beyond. ", "energies": "Final energies are single points by PySCF, in the def2-TZVPD basis with density fitting, in SMD's continuum of water at 25 °C, with SMD18's radii for Br and I and at least 2 Å for each metal. Elements past Kr have def2's scalar-relativistic core potentials, and there is no other relativity, no spin–orbit coupling and no counterpoise correction. The second continuum is C-PCM, with 1.2 times the van der Waals radii (1.32 Å for H, and at least 2.4 Å for metals) and no surface tensions. The values in a vacuum are on the same structures. There most ions with two or more negative charges don't bind their last electrons, which only the basis holds in. CCSD(T) is a composite estimate of its basis limit in a vacuum, with ωB97M-V's solvation energy added: Hartree–Fock in quadruple zeta, MP2's correlation extrapolated from triple and quadruple zeta (both by PySCF), and Psi4's DLPNO-CCSD(T) less its local MP2 in triple zeta, with its normal cut-offs, but for a tight one on pairs and looser ones on triples. The bases are jun-cc-pV(n+d)Z for H, B to F and Al to Cl, cc-pwCVnZ for the d block, and aug-cc-pwCVnZ less its highest diffuse shell for the heavier p block, with core potentials from Cu on. The d block's outer cores and the heavier p block's d shells are correlated, and other cores are frozen. On 14 small reactions of ours, the local approximation was 0.014 eV (0.6% of their mean size) from canonical CCSD(T) on average, and at most 0.04 eV (3%), and bound every complex a little too weakly.", "charges_and_bond_orders": "Charges, Wiberg's bond orders (both in intrinsic atomic orbitals) and frontier levels are ωB97M-V's in SMD. Atoms are numbered by their lines in that point's own structure, and angles are in degrees.", "free_energies": "A free energy adds to each method's energy the zero-point and thermal terms of a rigid rotor and harmonic oscillator, with Grimme's free-rotor entropy for soft modes, at 1 mol/L. Each state is the lowest arrangement that was found for it, with no symmetry number or entropy of conformers, so values are for one bond. Changes of conformer and of hydrogen bonds, the moves of protons away from an intermediate's centre or within the reactants' and products' complexes, and a metal's uptake of water are all taken to be fast.", "barriers_and_rates": "The barrier is the largest rise in free energy along the path, from the separate reactants, their complex, or any intermediate that is reached before that rise's top. B3LYP-D4, with estimated thermal terms, judges which minima off the path are so reached. But where such a minimum seemed deep enough to raise the barrier, and its way in lay within about 30 kJ/mol of that top, ωB97M-V at 25 °C settles it for all methods. Every method's barrier is along the path that is lowest by ωB97M-V, which needn't be its own lowest. Rates are Eyring's, with no tunnelling or recrossing. The continuum is that of pure water at 25 °C at every temperature, which is a rough stand-in for a hot or concentrated bath, and its own entropy is counted in the energy. Bringing molecules together costs a gas's entropy here, so a barrier from the separate reactants probably grows too fast with temperature, by roughly 15 kJ/mol in 100 K, and these rates give no reliable activation energy."}, "known_errors": "These calculations missed their check against measurements, in every method. On 31 measured rates of molecules in water, ωB97M-V's barriers are 13 kJ/mol (17%) off on average, which is over a hundredfold in rate. It orders 49 of 53 clearly different pairs of molecules' rates rightly, but its differences are about as far off as the measured ones are large. Against 19 etch rates of Si, Ge and their compounds, each taken as one site's barrier, it's 27 kJ/mol (30%) off, and orders only 16 of 21 clear pairs rightly, so it doesn't predict selectivities. Its 22 activation energies are 30 kJ/mol (51%) too low on average. No molecule tested an oxidation, fluoride's attack on Si, or any bond of Si or Ge but Si–O, and nothing tested HfO₂, ZrO₂, a low-k film or any III–V compound but AlN. For Si–N bonds, ωB97M-V's barriers are 38 kJ/mol (40%) too low on average against six etch rates of silicon nitride, and they wrongly make it faster than silica in dilute HF. In our own tests, three new searches in place of the one, with an earlier and less thorough way of following them up, moved 102 barriers by 4 kJ/mol (6%) on average, 13 of them by over 10, and by at most 26. Converging and vibrating the structures again in a triple-zeta basis on every atom moved 21 smaller cases' barriers by 1.2 kJ/mol (1.4%) on average, and by at most 4. The forces leave out the grid's response. Adding it, on a finer grid, moved 34 structures' free energies by 0.3 kJ/mol on average (0.4% of a typical barrier), and by at most 3.", "separate_reactants": {"about": "The zero of every level is the cluster alone at 1 mol/L, and the etchant together with its waters at 1 mol/L, each in the continuum.", "cluster": {"centre": "Si2", "centre's_charge": 1.79, "centre's_neighbours": [{"atoms": "Si2–N4", "group": "NH₂, which leaves", "length_ang": 1.707, "bond_order": 0.83, "charge": -1.06, "hydrogen_bonds_accepted": 0}, {"atoms": "Si2–N1", "group": "NH₂", "length_ang": 1.719, "bond_order": 0.8, "charge": -1.07, "hydrogen_bonds_accepted": 0, "angle_from_the_leaving_atom": 105}, {"atoms": "Si2–N3", "group": "NH₂", "length_ang": 1.716, "bond_order": 0.8, "charge": -1.06, "hydrogen_bonds_accepted": 0, "angle_from_the_leaving_atom": 106}, {"atoms": "Si2–O5", "group": "OH", "length_ang": 1.669, "bond_order": 0.7, "charge": -0.93, "hydrogen_bonds_accepted": 0, "angle_from_the_leaving_atom": 119}], "highest_filled_eV": -9.306, "lowest_empty_eV": 0.772}, "etchant_with_its_waters": {"molecules": "HF₂⁻ + HF + 3 H₂O", "highest_filled_eV": -11.493}}, "mechanism": "associative: the centre takes a new group, and the bond breaks afterwards", "lowest_path_found": [{"point": "the reactants' complex", "molecules": "SiH₈N₃O⁺ + HF₂⁻ + F⁻ + 3 H₂O", "free_energy_at_25_C_kJ_per_mol": {"ωB97M-V": -2.2, "PBE0-D3(BJ)": -6.8, "r²SCAN-D4": -13.0, "LC-ωPBE-D3(BJ)": -2.0, "CCSD(T)": 4.7, "ωB97M-V in C-PCM": 5.5}, "energy_without_thermal_terms_by_ωB97M-V_kJ_per_mol": -73.6, "centre": "Si2", "centre's_charge": 1.83, "centre's_neighbours": [{"atoms": "Si2–N5", "group": "NH₃, which leaves", "length_ang": 1.831, "bond_order": 0.55, "charge": -0.83, "hydrogen_bonds_accepted": 0}, {"atoms": "Si2–N1", "group": "NH₂", "length_ang": 1.689, "bond_order": 0.86, "charge": -1.06, "hydrogen_bonds_accepted": 0, "angle_from_the_leaving_atom": 111}, {"atoms": "Si2–N3", "group": "NH₂", "length_ang": 1.69, "bond_order": 0.88, "charge": -1.05, "hydrogen_bonds_accepted": 0, "angle_from_the_leaving_atom": 103}, {"atoms": "Si2–O4", "group": "OH", "length_ang": 1.631, "bond_order": 0.78, "charge": -0.94, "hydrogen_bonds_accepted": 0, "angle_from_the_leaving_atom": 104}]}, {"point": "saddle 1", "what": "Between the two ends of its descents, Si2–F8 forms.", "unstable_mode_per_cm": "137i", "that_mode_mostly_changes": ["Si2–F8"], "free_energy_at_25_C_kJ_per_mol": {"ωB97M-V": 11.0, "PBE0-D3(BJ)": 16.1, "r²SCAN-D4": 6.0, "LC-ωPBE-D3(BJ)": 12.9, "CCSD(T)": 16.3, "ωB97M-V in C-PCM": 30.0}, "energy_without_thermal_terms_by_ωB97M-V_kJ_per_mol": -53.3, "centre": "Si2", "centre's_charge": 1.81, "centre's_neighbours": [{"atoms": "Si2–N5", "group": "NH₂, which leaves", "length_ang": 1.719, "bond_order": 0.78, "charge": -1.01, "hydrogen_bonds_accepted": 1}, {"atoms": "Si2–N1", "group": "NH₂", "length_ang": 1.688, "bond_order": 0.88, "charge": -1.04, "hydrogen_bonds_accepted": 0, "angle_from_the_leaving_atom": 124}, {"atoms": "Si2–N3", "group": "NH₃", "length_ang": 1.849, "bond_order": 0.53, "charge": -0.79, "hydrogen_bonds_accepted": 0, "angle_from_the_leaving_atom": 110}, {"atoms": "Si2–O4", "group": "OH", "length_ang": 1.652, "bond_order": 0.75, "charge": -0.95, "hydrogen_bonds_accepted": 0, "angle_from_the_leaving_atom": 105}, {"atoms": "Si2–F8", "group": "F", "length_ang": 2.43, "bond_order": 0.14, "charge": -0.7, "hydrogen_bonds_accepted": 2, "angle_from_the_leaving_atom": 78}], "other_imaginary_modes_counted_as_real_per_cm": ["50i"]}, {"point": "intermediate 1", "what": "an adduct", "molecules": "SiH₈N₃OF + HF₂⁻ + 3 H₂O", "free_energy_at_25_C_kJ_per_mol": {"ωB97M-V": -46.0, "PBE0-D3(BJ)": -42.3, "r²SCAN-D4": -51.7, "LC-ωPBE-D3(BJ)": -41.5, "CCSD(T)": -46.9, "ωB97M-V in C-PCM": -35.0}, "energy_without_thermal_terms_by_ωB97M-V_kJ_per_mol": -124.6, "note": "It's the same molecule as intermediate 2, but for its conformer and any protons away from the centre, with a like group named as the one that leaves. So no saddle need be crossed between them.", "centre": "Si2", "centre's_charge": 1.81, "centre's_neighbours": [{"atoms": "Si2–N5", "group": "NH₂, which leaves", "length_ang": 1.719, "bond_order": 0.81, "charge": -1.05, "hydrogen_bonds_accepted": 0}, {"atoms": "Si2–N1", "group": "NH₃", "length_ang": 1.984, "bond_order": 0.42, "charge": -0.78, "hydrogen_bonds_accepted": 0, "angle_from_the_leaving_atom": 89}, {"atoms": "Si2–N3", "group": "NH₂", "length_ang": 1.752, "bond_order": 0.73, "charge": -1.02, "hydrogen_bonds_accepted": 1, "angle_from_the_leaving_atom": 125}, {"atoms": "Si2–O4", "group": "OH", "length_ang": 1.699, "bond_order": 0.65, "charge": -0.9, "hydrogen_bonds_accepted": 1, "angle_from_the_leaving_atom": 119}, {"atoms": "Si2–F6", "group": "F", "length_ang": 1.718, "bond_order": 0.49, "charge": -0.66, "hydrogen_bonds_accepted": 0, "angle_from_the_leaving_atom": 92}]}, {"point": "intermediate 2", "what": "an adduct", "molecules": "SiH₈N₃OF + HF₂⁻ + 3 H₂O", "free_energy_at_25_C_kJ_per_mol": {"ωB97M-V": -44.7, "PBE0-D3(BJ)": -38.4, "r²SCAN-D4": -49.0, "LC-ωPBE-D3(BJ)": -37.7, "CCSD(T)": -45.0, "ωB97M-V in C-PCM": -33.8}, "energy_without_thermal_terms_by_ωB97M-V_kJ_per_mol": -123.6, "note": "It's the same molecule as intermediate 1, but for its conformer and any protons away from the centre, with a like group named as the one that leaves. So no saddle need be crossed between them.", "centre": "Si2", "centre's_charge": 1.81, "centre's_neighbours": [{"atoms": "Si2–N5", "group": "NH₃, which leaves", "length_ang": 1.98, "bond_order": 0.42, "charge": -0.78, "hydrogen_bonds_accepted": 0}, {"atoms": "Si2–N1", "group": "NH₂", "length_ang": 1.753, "bond_order": 0.72, "charge": -1.02, "hydrogen_bonds_accepted": 1, "angle_from_the_leaving_atom": 89}, {"atoms": "Si2–N3", "group": "NH₂", "length_ang": 1.724, "bond_order": 0.8, "charge": -1.05, "hydrogen_bonds_accepted": 0, "angle_from_the_leaving_atom": 90}, {"atoms": "Si2–O4", "group": "OH", "length_ang": 1.691, "bond_order": 0.68, "charge": -0.94, "hydrogen_bonds_accepted": 0, "angle_from_the_leaving_atom": 85}, {"atoms": "Si2–F6", "group": "F", "length_ang": 1.724, "bond_order": 0.48, "charge": -0.66, "hydrogen_bonds_accepted": 0, "angle_from_the_leaving_atom": 177}]}, {"point": "saddle 2", "what": "Between the two ends of its descents, Si2–N5 breaks.", "unstable_mode_per_cm": "75i", "that_mode_mostly_changes": ["Si2–N5"], "free_energy_at_25_C_kJ_per_mol": {"ωB97M-V": -29.5, "PBE0-D3(BJ)": -23.9, "r²SCAN-D4": -33.7, "LC-ωPBE-D3(BJ)": -18.4, "CCSD(T)": -27.6, "ωB97M-V in C-PCM": -24.8}, "energy_without_thermal_terms_by_ωB97M-V_kJ_per_mol": -92.0, "centre": "Si2", "centre's_charge": 1.88, "centre's_neighbours": [{"atoms": "Si2–N5", "group": "NH₃, which leaves", "length_ang": 2.914, "bond_order": 0.08, "charge": -0.86, "hydrogen_bonds_accepted": 0}, {"atoms": "Si2–N1", "group": "NH₂", "length_ang": 1.728, "bond_order": 0.76, "charge": -1.03, "hydrogen_bonds_accepted": 1, "angle_from_the_leaving_atom": 78}, {"atoms": "Si2–N3", "group": "NH₂", "length_ang": 1.701, "bond_order": 0.83, "charge": -1.06, "hydrogen_bonds_accepted": 0, "angle_from_the_leaving_atom": 78}, {"atoms": "Si2–O4", "group": "OH", "length_ang": 1.631, "bond_order": 0.78, "charge": -0.95, "hydrogen_bonds_accepted": 0, "angle_from_the_leaving_atom": 78}, {"atoms": "Si2–F6", "group": "F", "length_ang": 1.643, "bond_order": 0.57, "charge": -0.61, "hydrogen_bonds_accepted": 0, "angle_from_the_leaving_atom": 177}]}, {"point": "the products' complex", "molecules": "SiH₆N₂OF₂ + NH₃ + F⁻ + 3 H₂O", "free_energy_at_25_C_kJ_per_mol": {"ωB97M-V": -99.7, "PBE0-D3(BJ)": -90.9, "r²SCAN-D4": -106.7, "LC-ωPBE-D3(BJ)": -90.6, "CCSD(T)": -102.5, "ωB97M-V in C-PCM": -85.0}, "energy_without_thermal_terms_by_ωB97M-V_kJ_per_mol": -181.8, "centre": "Si2", "centre's_charge": 1.9, "centre's_neighbours": [{"atoms": "Si2–N5", "group": "NH₃, which leaves", "length_ang": 5.337, "bond_order": 0, "charge": -0.84, "hydrogen_bonds_accepted": 1}, {"atoms": "Si2–N1", "group": "NH₃", "length_ang": 1.988, "bond_order": 0.42, "charge": -0.77, "hydrogen_bonds_accepted": 0}, {"atoms": "Si2–N3", "group": "NH₂", "length_ang": 1.73, "bond_order": 0.77, "charge": -1.03, "hydrogen_bonds_accepted": 1}, {"atoms": "Si2–O4", "group": "OH", "length_ang": 1.646, "bond_order": 0.76, "charge": -0.96, "hydrogen_bonds_accepted": 0}, {"atoms": "Si2–F7", "group": "F", "length_ang": 1.696, "bond_order": 0.51, "charge": -0.65, "hydrogen_bonds_accepted": 0}, {"atoms": "Si2–F8", "group": "F", "length_ang": 1.653, "bond_order": 0.57, "charge": -0.61, "hydrogen_bonds_accepted": 0}]}], "barrier": {"at_25_C_kJ_per_mol": {"ωB97M-V": 26.4, "PBE0-D3(BJ)": 27.6, "r²SCAN-D4": 30.2, "LC-ωPBE-D3(BJ)": 36.1, "CCSD(T)": 27.3, "ωB97M-V in C-PCM": 30.0}, "range_over_the_methods_kJ_per_mol": 9.7, "that_range_as_percent_of_ωB97M-V's_barrier": 37, "by_ωB97M-V_it_runs": "from intermediate 3, a side well that is reached more easily than that top, to saddle 2", "its_parts_by_ωB97M-V_kJ_per_mol": {"energy_in_a_vacuum": 3.4, "the_continuum": 53.6, "zero_point_energy": -24.1, "thermal_enthalpy": 3.6, "minus_T_times_entropy": -10.1}, "the_same_rise_by_the_structures'_B3LYP-D4_kJ_per_mol": 23.3}, "rates": [{"celsius": 25, "barrier_by_ωB97M-V_kJ_per_mol": 26.4, "log10_of_the_rate_per_second_with_1_mol_per_L_of_etchant": {"ωB97M-V": 8.2, "PBE0-D3(BJ)": 8.0, "r²SCAN-D4": 7.5, "LC-ωPBE-D3(BJ)": 6.5, "CCSD(T)": 8.0, "ωB97M-V in C-PCM": 7.5}}, {"celsius": 80, "barrier_by_ωB97M-V_kJ_per_mol": 24.8, "log10_of_the_rate_per_second_with_1_mol_per_L_of_etchant": {"ωB97M-V": 9.2, "PBE0-D3(BJ)": 9.0, "r²SCAN-D4": 8.6, "LC-ωPBE-D3(BJ)": 7.8, "CCSD(T)": 9.0, "ωB97M-V in C-PCM": 7.0}}], "another_path": {"mechanism": "associative: the centre takes a new group, and the bond breaks afterwards", "points": ["the reactants' complex", "saddle 1", "intermediate 1", "intermediate 2", {"point": "saddle 3", "what": "Between the two ends of its descents, H12 moves from F6 to N1.", "unstable_mode_per_cm": "248i", "that_mode_mostly_changes": ["F6–H12", "N1–H12"], "free_energy_at_25_C_kJ_per_mol": {"ωB97M-V": -39.3, "PBE0-D3(BJ)": -37.1, "r²SCAN-D4": -50.2, "LC-ωPBE-D3(BJ)": -39.9, "CCSD(T)": -37.4, "ωB97M-V in C-PCM": -21.6}, "energy_without_thermal_terms_by_ωB97M-V_kJ_per_mol": -111.4, "centre": "Si2", "centre's_charge": 1.83, "centre's_neighbours": [{"atoms": "Si2–N5", "group": "NH₃, which leaves", "length_ang": 2.019, "bond_order": 0.41, "charge": -0.78, "hydrogen_bonds_accepted": 0}, {"atoms": "Si2–N1", "group": "NH₃", "length_ang": 1.807, "bond_order": 0.62, "charge": -0.89, "hydrogen_bonds_accepted": 0, "angle_from_the_leaving_atom": 87}, {"atoms": "Si2–N3", "group": "NH₂", "length_ang": 1.728, "bond_order": 0.79, "charge": -1.02, "hydrogen_bonds_accepted": 1, "angle_from_the_leaving_atom": 88}, {"atoms": "Si2–O4", "group": "OH", "length_ang": 1.661, "bond_order": 0.73, "charge": -0.92, "hydrogen_bonds_accepted": 1, "angle_from_the_leaving_atom": 89}, {"atoms": "Si2–F8", "group": "F", "length_ang": 1.697, "bond_order": 0.51, "charge": -0.65, "hydrogen_bonds_accepted": 0, "angle_from_the_leaving_atom": 177}], "other_changing_bonds": [{"atoms": "N1–H12", "length_ang": 1.252, "bond_order": 0.47}, {"atoms": "F6–H12", "length_ang": 1.183, "bond_order": 0.37}], "other_imaginary_modes_counted_as_real_per_cm": ["46i"]}, {"point": "intermediate 3", "what": "an adduct", "molecules": "SiH₉N₃OF⁺ + 2 F⁻ + 3 H₂O", "free_energy_at_25_C_kJ_per_mol": {"ωB97M-V": -55.9, "PBE0-D3(BJ)": -51.5, "r²SCAN-D4": -63.9, "LC-ωPBE-D3(BJ)": -54.5, "CCSD(T)": -54.9, "ωB97M-V in C-PCM": -36.2}, "energy_without_thermal_terms_by_ωB97M-V_kJ_per_mol": -148.9, "note": "It's the same molecule as intermediate 4, but for its conformer and any protons away from the centre, with a like group named as the one that leaves. So no saddle need be crossed between them.", "centre": "Si2", "centre's_charge": 1.84, "centre's_neighbours": [{"atoms": "Si2–N5", "group": "NH₃, which leaves", "length_ang": 1.948, "bond_order": 0.46, "charge": -0.79, "hydrogen_bonds_accepted": 0}, {"atoms": "Si2–N1", "group": "NH₂", "length_ang": 1.7, "bond_order": 0.87, "charge": -1.04, "hydrogen_bonds_accepted": 0, "angle_from_the_leaving_atom": 91}, {"atoms": "Si2–N3", "group": "NH₃", "length_ang": 1.849, "bond_order": 0.54, "charge": -0.82, "hydrogen_bonds_accepted": 0, "angle_from_the_leaving_atom": 87}, {"atoms": "Si2–O4", "group": "OH", "length_ang": 1.677, "bond_order": 0.7, "charge": -0.89, "hydrogen_bonds_accepted": 1, "angle_from_the_leaving_atom": 87}, {"atoms": "Si2–F7", "group": "F", "length_ang": 1.706, "bond_order": 0.5, "charge": -0.65, "hydrogen_bonds_accepted": 0, "angle_from_the_leaving_atom": 176}]}, {"point": "saddle 4", "what": "Between the two ends of its descents, Si2–N5 breaks.", "unstable_mode_per_cm": "84i", "that_mode_mostly_changes": ["Si2–N5"], "free_energy_at_25_C_kJ_per_mol": {"ωB97M-V": -22.3, "PBE0-D3(BJ)": -19.6, "r²SCAN-D4": -30.5, "LC-ωPBE-D3(BJ)": -17.7, "CCSD(T)": -19.4, "ωB97M-V in C-PCM": -6.4}, "energy_without_thermal_terms_by_ωB97M-V_kJ_per_mol": -91.0, "centre": "Si2", "centre's_charge": 1.9, "centre's_neighbours": [{"atoms": "Si2–N5", "group": "NH₃, which leaves", "length_ang": 2.847, "bond_order": 0.09, "charge": -0.86, "hydrogen_bonds_accepted": 0}, {"atoms": "Si2–N1", "group": "NH₃", "length_ang": 1.806, "bond_order": 0.58, "charge": -0.83, "hydrogen_bonds_accepted": 0, "angle_from_the_leaving_atom": 76}, {"atoms": "Si2–N3", "group": "NH₂", "length_ang": 1.696, "bond_order": 0.85, "charge": -1.02, "hydrogen_bonds_accepted": 1, "angle_from_the_leaving_atom": 77}, {"atoms": "Si2–O4", "group": "OH", "length_ang": 1.596, "bond_order": 0.88, "charge": -0.96, "hydrogen_bonds_accepted": 0, "angle_from_the_leaving_atom": 80}, {"atoms": "Si2–F6", "group": "F", "length_ang": 1.637, "bond_order": 0.58, "charge": -0.59, "hydrogen_bonds_accepted": 1, "angle_from_the_leaving_atom": 171}]}, "the products' complex"], "barrier_at_25_C_kJ_per_mol": {"ωB97M-V": 33.5, "PBE0-D3(BJ)": 31.9, "r²SCAN-D4": 33.5, "LC-ωPBE-D3(BJ)": 36.7, "CCSD(T)": 35.5, "ωB97M-V in C-PCM": 30.0}}, "a_third_path": {"mechanism": "associative: the centre takes a new group, and the bond breaks afterwards", "points": ["the reactants' complex", {"point": "saddle 5", "what": "Between the two ends of its descents, Si2–F6 forms and H20 moves from F6 to F8.", "unstable_mode_per_cm": "154i", "that_mode_mostly_changes": ["Si2–F6"], "free_energy_at_25_C_kJ_per_mol": {"ωB97M-V": 13.6, "PBE0-D3(BJ)": 16.5, "r²SCAN-D4": 6.8, "LC-ωPBE-D3(BJ)": 17.5, "CCSD(T)": 18.6, "ωB97M-V in C-PCM": 27.5}, "centre": "Si2", "centre's_charge": 1.81, "centre's_neighbours": [{"atoms": "Si2–N5", "group": "NH₃, which leaves", "length_ang": 1.85, "bond_order": 0.53, "charge": -0.8, "hydrogen_bonds_accepted": 0}, {"atoms": "Si2–N1", "group": "NH₂", "length_ang": 1.725, "bond_order": 0.79, "charge": -1.01, "hydrogen_bonds_accepted": 1, "angle_from_the_leaving_atom": 109}, {"atoms": "Si2–N3", "group": "NH₂", "length_ang": 1.694, "bond_order": 0.87, "charge": -1.04, "hydrogen_bonds_accepted": 0, "angle_from_the_leaving_atom": 113}, {"atoms": "Si2–O4", "group": "OH", "length_ang": 1.664, "bond_order": 0.72, "charge": -0.96, "hydrogen_bonds_accepted": 0, "angle_from_the_leaving_atom": 99}, {"atoms": "Si2–F6", "group": "F", "length_ang": 2.245, "bond_order": 0.18, "charge": -0.64, "hydrogen_bonds_accepted": 1, "angle_from_the_leaving_atom": 78}], "other_changing_bonds": [{"atoms": "F6–H20", "length_ang": 1.264, "bond_order": 0.31}, {"atoms": "F8–H20", "length_ang": 1.047, "bond_order": 0.51}]}, "intermediate 2", "saddle 3", "intermediate 3", "saddle 4", "the products' complex"], "barrier_at_25_C_kJ_per_mol": {"ωB97M-V": 33.5, "PBE0-D3(BJ)": 31.9, "r²SCAN-D4": 33.5, "LC-ωPBE-D3(BJ)": 36.7, "CCSD(T)": 35.5, "ωB97M-V in C-PCM": 29.8}}, "other_minima": [{"point": "intermediate 4", "what": "an adduct", "molecules": "SiH₉N₃OF⁺ + 2 F⁻ + 3 H₂O", "energy_without_thermal_terms_by_ωB97M-V_kJ_per_mol": -149.3, "note": "It's the same molecule as intermediate 3, but for its conformer and any protons away from the centre, with a like group named as the one that leaves. So no saddle need be crossed between them.", "centre": "Si2", "centre's_charge": 1.83, "centre's_neighbours": [{"atoms": "Si2–N5", "group": "NH₂, which leaves", "length_ang": 1.702, "bond_order": 0.86, "charge": -1.04, "hydrogen_bonds_accepted": 0}, {"atoms": "Si2–N1", "group": "NH₃", "length_ang": 1.866, "bond_order": 0.52, "charge": -0.81, "hydrogen_bonds_accepted": 0, "angle_from_the_leaving_atom": 119}, {"atoms": "Si2–N3", "group": "NH₃", "length_ang": 1.991, "bond_order": 0.43, "charge": -0.78, "hydrogen_bonds_accepted": 0, "angle_from_the_leaving_atom": 89}, {"atoms": "Si2–O4", "group": "OH", "length_ang": 1.648, "bond_order": 0.76, "charge": -0.92, "hydrogen_bonds_accepted": 1, "angle_from_the_leaving_atom": 129}, {"atoms": "Si2–F8", "group": "F", "length_ang": 1.696, "bond_order": 0.5, "charge": -0.65, "hydrogen_bonds_accepted": 0, "angle_from_the_leaving_atom": 93}]}], "net_reaction": {"about": "That bond's reaction with the neutral reagent, between separate molecules in the continuum with no explicit water, each at 1 mol/L but for water, which is pure. Against eight measured equilibria, ωB97M-V's net reactions are 28 kJ/mol (109%) too favourable for the four in which HF replaces a borate's OH, and 6 (47%) off on average for the rest. Against the NBS tables (Wagman et al., J. Phys. Chem. Ref. Data 11, Suppl. 2, 1982), ωB97M-V in SMD hydrates a lone HF 14 kJ/mol (43%) too weakly, and a water 4 kJ/mol (16%) too strongly, which by itself makes the side with HF too high.", "smiles": "F + N[Si](N)(N)O >> N + N[Si](N)(O)F", "free_energy_at_25_C_kJ_per_mol": {"ωB97M-V": -93.7, "PBE0-D3(BJ)": -89.7, "r²SCAN-D4": -97.8, "LC-ωPBE-D3(BJ)": -90.5, "CCSD(T)": -92.8, "ωB97M-V in C-PCM": -95.4}, "energy_without_thermal_terms_by_ωB97M-V_kJ_per_mol": -90.4}, "other_saddles_or_held_points": {"about": "These are the structures' own B3LYP-D4 energies, with no thermal terms, above the reactants' complex. None is on the paths above.", "list": [{"between": ["an adduct", "an adduct"], "is_a_saddle": true, "energy_kJ_per_mol": -48.6, "changing_bonds_ang": ["N–H 1.27", "O–H 1.25"]}, {"between": ["an adduct", "an adduct"], "is_a_saddle": true, "energy_kJ_per_mol": -46.1, "changing_bonds_ang": ["O–H 1.15", "O–H 1.28"]}, {"between": ["an adduct", "an adduct"], "is_a_saddle": true, "energy_kJ_per_mol": -44.8, "changing_bonds_ang": ["N–H 1.30", "O–H 1.21"]}, {"between": ["the products' complex", "an adduct"], "is_a_saddle": true, "energy_kJ_per_mol": -23.3, "changing_bonds_ang": ["Si–N 2.83"]}, {"between": ["intermediate 4", "an adduct"], "is_a_saddle": true, "energy_kJ_per_mol": -10.7, "changing_bonds_ang": ["Si–F 2.68"]}, {"between": ["intermediate 3", "an adduct"], "is_a_saddle": true, "energy_kJ_per_mol": -10.4, "changing_bonds_ang": ["Si–F 2.61"]}, {"between": ["the reactants' complex", "intermediate 3"], "is_a_saddle": true, "energy_kJ_per_mol": 30.2, "changing_bonds_ang": ["Si–F 2.46"]}]}, "starts_in_the_search": 8356, "series": ["Si–NH₂, with NH₂ or OH on the centre, in which what changes is the number of OH groups on the centre", "Si(NH₂)₂(OH)–NH₂ with each etchant"], "structures_ang": {"the separate cluster": ["N 0.001 1.604 -0.238", "Si 0.127 -0.075 0.105", "N -1.036 -0.932 1.031", "N 0.137 -0.829 -1.426", "O 1.470 -0.211 1.086", "H -0.708 1.931 -0.892", "H 0.132 2.283 0.509", "H -1.070 -0.804 2.040", "H -1.974 -1.060 0.658", "H 0.073 -1.840 -1.516", "H 0.624 -0.414 -2.216", "H 2.225 0.349 0.857"], "the reactants' complex": ["N -0.322 1.350 -1.012", "Si -1.374 1.046 0.273", "N -1.973 2.490 0.915", "O -2.484 -0.074 -0.143", "N -0.486 0.298 1.689", "F 0.281 -2.173 1.088", "F 3.166 0.910 0.351", "F 1.835 1.738 2.013", "O 0.568 -1.204 -2.640", "O -1.344 -2.339 -0.937", "O 2.229 -1.482 -0.523", "H -0.093 0.621 -1.687", "H 0.432 2.028 -0.923", "H -2.397 2.533 1.839", "H -2.348 3.212 0.302", "H -2.140 -0.955 -0.482", "H -0.180 -0.700 1.484", "H -1.053 0.264 2.545", "H 2.513 1.328 1.172", "H 0.378 0.843 1.912", "H 0.923 -1.658 -3.418", "H 1.262 -1.300 -1.932", "H -0.729 -2.385 -0.151", "H -0.758 -2.029 -1.664", "H 2.567 -0.614 -0.207", "H 1.529 -1.749 0.134"], "saddle 1": ["N -1.018 -1.299 1.601", "Si -0.827 -0.552 0.099", "N -0.039 -1.697 -1.121", "O -2.378 -0.513 -0.470", "N -0.231 1.045 -0.121", "F -0.444 -0.438 -3.559", "F -2.485 0.397 -2.965", "F 1.480 -0.789 0.824", "O -0.466 2.379 2.374", "O 1.740 0.661 3.007", "O 3.194 0.042 -0.960", "H -1.940 -1.350 2.027", "H -0.258 -1.364 2.268", "H 0.939 -1.862 -0.856", "H -0.065 -1.298 -2.085", "H -2.516 -0.142 -1.375", "H -0.715 1.610 -0.819", "H 0.776 1.176 -0.197", "H -1.460 -0.008 -3.298", "H -0.514 -2.606 -1.157", "H -0.445 1.965 1.471", "H -0.212 3.303 2.231", "H 1.015 1.311 2.904", "H 1.668 0.102 2.191", "H 2.549 -0.275 -0.270", "H 2.650 0.201 -1.745"], "intermediate 1": ["N 1.738 0.148 0.573", "Si 0.346 1.400 1.229", "N -0.324 1.483 -0.387", "O -0.194 0.095 2.173", "N 1.588 2.417 1.846", "F -0.888 2.429 1.840", "F 0.630 -1.908 -3.089", "F 1.049 -2.245 -0.860", "O -0.954 -2.274 0.931", "O -2.394 -0.420 -0.640", "O -2.027 -1.186 -3.281", "H 2.406 0.608 -0.054", "H 2.287 -0.224 1.353", "H 0.277 1.263 -1.181", "H -0.847 2.332 -0.598", "H -0.940 0.332 2.742", "H 2.582 2.290 1.685", "H 1.376 3.321 2.258", "H 1.380 -0.675 0.059", "H -0.239 -2.369 0.261", "H -0.674 -1.485 1.449", "H 0.829 -2.068 -2.035", "H -1.682 0.271 -0.546", "H -2.038 -1.169 -0.111", "H -2.201 -0.916 -2.347", "H -1.085 -1.452 -3.273"], "intermediate 2": ["N 0.743 0.243 1.149", "Si -0.411 1.556 1.285", "N -1.646 1.651 2.485", "O -0.381 2.693 0.035", "N -1.648 0.545 0.115", "F 0.675 2.492 2.242", "F -1.025 -2.330 0.573", "F -0.316 -2.660 -1.601", "O 2.338 -2.434 -1.727", "O 2.118 0.349 -1.294", "O -0.368 -0.099 -2.530", "H 1.465 0.227 1.868", "H 0.368 -0.700 1.038", "H -2.499 1.101 2.466", "H -1.436 1.992 3.419", "H 0.186 3.451 0.233", "H -2.543 1.028 0.003", "H -1.847 -0.401 0.461", "H 2.721 -2.935 -0.992", "H -0.706 -2.493 -0.421", "H 2.334 -0.601 -1.428", "H 1.362 -2.585 -1.660", "H -1.255 0.422 -0.833", "H 1.664 0.364 -0.405", "H -0.411 -1.050 -2.284", "H 0.517 0.174 -2.196"], "saddle 2": ["N 0.601 0.319 1.464", "Si -0.187 1.853 1.359", "N -1.467 2.233 2.413", "O -0.401 2.333 -0.185", "N -2.268 0.028 0.447", "F 0.986 2.837 1.957", "F -0.207 -3.152 -1.344", "F -1.209 -1.268 -2.158", "O 2.407 -2.889 -0.896", "O 2.523 -0.118 -0.567", "O 0.504 0.806 -2.186", "H 1.115 0.171 2.335", "H -0.013 -0.479 1.311", "H -2.413 1.915 2.229", "H -1.449 3.106 2.936", "H -0.067 1.764 -0.935", "H -2.685 -0.707 1.023", "H -1.960 -0.419 -0.423", "H 1.447 -3.019 -1.093", "H -0.705 -2.221 -1.747", "H 2.536 -1.097 -0.681", "H 2.869 -3.185 -1.695", "H -3.030 0.658 0.191", "H 1.894 0.039 0.187", "H -0.123 0.046 -2.219", "H 1.300 0.447 -1.721"], "the products' complex": ["N -0.567 -0.856 -0.272", "Si 0.971 -1.681 -1.225", "N 1.537 -2.251 0.308", "O 1.415 -0.234 -1.872", "N -1.977 1.311 2.067", "F 0.268 2.026 -1.452", "F 2.206 -2.497 -2.052", "F -0.176 -2.515 -2.074", "O 2.554 0.166 1.637", "O -2.109 1.143 -1.896", "O 0.567 2.036 1.157", "H -0.263 -0.193 0.447", "H -1.196 -0.331 -0.899", "H 2.258 -2.969 0.313", "H 0.900 -2.388 1.091", "H 0.938 0.622 -1.674", "H -2.628 1.328 1.277", "H -2.367 1.933 2.779", "H -1.206 1.560 -1.784", "H -2.015 0.365 2.454", "H -2.184 0.953 -2.842", "H 1.824 0.809 1.463", "H 2.281 -0.654 1.167", "H -1.145 -1.559 0.199", "H -0.335 1.797 1.512", "H 0.450 2.079 0.171"], "saddle 3": ["N 1.250 1.981 -1.229", "Si -0.008 1.123 -0.255", "N -1.533 0.674 -0.932", "O 0.427 0.624 1.269", "N 0.746 -0.592 -1.007", "F 0.659 2.075 -3.590", "F 0.154 -1.945 1.428", "F -0.602 2.609 0.311", "O 2.426 -3.180 1.139", "O -1.854 0.755 2.980", "O -2.404 -1.320 1.081", "H 0.940 2.029 -2.441", "H 1.368 2.952 -0.927", "H -2.253 1.391 -0.993", "H -1.599 0.041 -1.725", "H 0.433 -0.364 1.409", "H 1.763 -0.658 -0.900", "H 0.364 -1.389 -0.478", "H 1.545 -2.725 1.241", "H 2.180 1.553 -1.202", "H -2.253 -0.648 0.377", "H 2.430 -3.505 0.227", "H -1.003 0.909 2.520", "H 0.547 -0.741 -2.001", "H -1.491 -1.668 1.247", "H -2.230 0.019 2.450"], "intermediate 3": ["N -0.958 0.945 2.239", "Si -0.051 -0.316 1.550", "N 1.352 0.064 0.408", "O -0.361 -1.960 1.664", "N -1.192 -0.309 -0.028", "F 1.095 2.458 -0.723", "F 1.039 -0.348 2.862", "F 0.705 -1.325 -1.872", "O 1.166 1.039 -3.000", "O 0.156 -3.577 -0.643", "O -1.475 2.510 -0.843", "H -1.772 1.377 1.816", "H -1.704 2.610 -1.779", "H 1.326 -0.545 -0.442", "H 2.265 -0.042 0.859", "H 0.080 -2.390 2.412", "H -1.401 0.649 -0.365", "H -2.088 -0.769 0.154", "H 0.393 -2.787 -1.196", "H -0.741 -0.806 -0.818", "H 0.992 0.135 -2.638", "H 1.164 1.615 -2.198", "H 1.293 1.055 0.030", "H -0.737 1.328 3.153", "H -0.474 2.551 -0.814", "H -0.073 -3.164 0.213"], "saddle 4": ["N 0.709 -0.465 -0.153", "Si -0.767 0.545 -0.405", "N -1.839 0.555 0.909", "O -1.311 0.429 -1.901", "N -1.762 -2.122 -0.356", "F -0.046 2.007 -0.249", "F 0.165 0.156 -3.794", "F 1.957 -0.027 2.117", "O 1.920 2.576 1.912", "O -0.370 -0.476 3.280", "O 2.351 -0.074 -2.452", "H 1.396 -0.320 -0.932", "H 1.223 -0.270 0.765", "H -2.103 1.470 1.276", "H -2.630 -0.083 0.922", "H -0.674 0.307 -2.737", "H -2.753 -1.958 -0.549", "H -1.728 -2.736 0.462", "H 0.459 -1.459 -0.154", "H 0.545 -0.332 2.927", "H 1.278 2.694 1.194", "H 1.963 1.587 2.022", "H -1.412 -2.670 -1.145", "H -0.934 -0.161 2.543", "H 1.555 0.047 -3.049", "H 2.806 0.781 -2.453"], "saddle 5": ["N 1.399 -0.074 -0.574", "Si 0.071 0.806 -1.236", "N -0.265 1.140 -2.863", "O 0.340 2.356 -0.694", "N -1.442 0.422 -0.245", "F -0.464 -1.243 -1.980", "F -1.095 0.850 2.379", "F -0.042 -3.384 -1.219", "O -0.478 -3.335 1.535", "O 0.617 2.724 1.999", "O 0.800 -0.949 2.107", "H 2.239 0.482 -0.415", "H 1.648 -0.964 -0.999", "H -0.403 0.424 -3.566", "H -0.114 2.071 -3.242", "H 0.510 2.498 0.270", "H -1.319 0.597 0.794", "H -1.737 -0.552 -0.367", "H -0.343 -3.407 0.569", "H -0.223 -2.411 -1.559", "H -0.044 2.005 2.230", "H -0.028 -2.488 1.773", "H -2.228 1.008 -0.549", "H 1.466 2.405 2.339", "H 0.074 -0.307 2.321", "H 1.063 -0.676 1.193"], "intermediate 4": ["N -1.254 -1.575 -0.173", "Si 0.568 -1.479 0.221", "N 0.785 -0.713 -1.604", "O 0.988 -0.042 0.911", "N 1.576 -2.771 -0.237", "F -2.443 0.760 0.074", "F 1.454 2.126 -0.316", "F 0.231 -2.175 1.730", "O -1.137 1.202 2.302", "O -0.781 1.820 -1.686", "O 0.283 3.560 1.575", "H -1.731 -2.212 0.473", "H -1.462 -1.914 -1.118", "H 0.192 0.120 -1.773", "H 1.752 -0.407 -1.759", "H -1.428 1.481 -1.015", "H 2.097 -2.833 -1.106", "H 1.807 -3.517 0.412", "H 0.033 2.047 -1.169", "H 1.209 0.784 0.375", "H -0.330 0.717 2.026", "H -1.719 1.094 1.502", "H 0.576 -1.385 -2.350", "H -1.746 -0.628 -0.079", "H -0.293 2.850 1.932", "H 0.772 3.091 0.851"]}, "run_times": ["search by a learned potential (OrbMol-v2) plus a model of solvation (26 atoms): 738 s on 32 vCPUs (AMD EPYC).", "convergence of saddles, with the descents to their ends, by B3LYP-D4 in C-PCM water, in PySCF, 12 runs (26 atoms): 299 to 738 s each on 8 vCPUs (AMD EPYC, Intel Xeon).", "relaxation of the lowest candidates by B3LYP-D4 in C-PCM water, in PySCF, 7 runs (26 atoms): 40 to 724 s each on 8 vCPUs (AMD EPYC, Intel Xeon).", "vibrations by B3LYP-D4 in C-PCM water, in PySCF, 11 runs (26 atoms): 493 to 1,218 s each on 16 vCPUs (AMD EPYC, Intel Xeon).", "def2-TZVPD single points in PySCF, in four functionals in SMD water, and in ωB97M-V also in C-PCM and a vacuum, 20 runs (2 to 26 atoms): 11 to 1,097 s each on 4 vCPUs (AMD EPYC).", "search by a learned potential (OrbMol-v2) plus a model of solvation, 3 runs (12 to 14 atoms): 99 to 416 s each on 16 vCPUs (AMD EPYC).", "relaxation of the lowest candidates by B3LYP-D4 in C-PCM water, in PySCF, 9 runs (2 to 14 atoms): 12 to 152 s each on 4 vCPUs (AMD EPYC, Intel Xeon).", "vibrations by B3LYP-D4 in C-PCM water, in PySCF, 6 runs (2 to 14 atoms): 7 to 282 s each on 4 vCPUs (AMD EPYC).", "search by a learned potential (OrbMol-v2) plus a model of solvation, 3 runs (2 to 10 atoms): 11 to 41 s each on 4 vCPUs (AMD EPYC)."]}